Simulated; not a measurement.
{"formula": "Mg3NiRu2Sn3", "space_group": "P-62m", "property": "optical response and colour of a metal", "method": {"name": "r²SCAN", "program": "dft", "known_error": "In our tests on 21 metals, its reflectance near 633 nm missed the measured one by 4 percentage points in the median, but by 19 to 28 in copper, TiN and AuAl₂, and in an earlier test by 38 in VN."}, "notes": ["The spectrum is that of independent particles, without local fields or spin–orbit coupling. The free electrons' damping isn't calculated, but taken as 0.1 eV. The transitions between bands are smeared by 0.1 eV, and their lifetimes, which would smooth peaks and dips, are left out.", "A reflectance is a flat surface's at normal incidence, and the colour is that of its mirror reflection in daylight. They and ε are means over polarisations. The film is free-standing and has that mean ε, and the sunlight is AM1.5G. The sphere is far smaller than the wavelength, and a value for a range is a mean over photon energy. The dip is the lowest clear local minimum from 390 to 750 nm, and its place is only rough.", "The lowest plasmon is taken as the first energy at which ε₁ rises through zero with an ε₂ under 2, or under 5 if that zero is sharp. The strongest peak of energy loss can lie far higher. Over 8 eV ε₁ often grazes zero, so the plasmon can be many eV wide, and another zero could have counted. Its energy hasn't been tested against measurement."], "structure": {"cell": {"a": 7.36, "c": 3.286}, "sites": [["Mg", "3f", 0.265, 0, 0], ["Ni", "1b", 0, 0, 0.5], ["Ru", "2c", "1/3", "2/3", 0], ["Sn", "3g", 0.6225, 0, 0.5]], "relaxed_in": "r²SCAN", "starting_structure": "a calculated one from the Alexandria database"}, "values": {"unscreened_plasma_energy_of_free_electrons_eV": 3.39, "least_unscreened_plasma_energy_over_polarisations_eV": 2.92, "polarisation_of_plasmon_and_onset": "across c", "lowest_plasmon_eV": 16.71, "interband_onset_eV": null, "reflectance_percent": {"450 nm": 40, "550 nm": 40, "633 nm": 47, "650 nm": 47}, "permittivity_at_633_nm": {"ε1": 1.2, "ε2": 14}, "dip_in_reflectance": {"wavelength_nm": 520, "reflectance_percent": 38}, "interband_ε2": {"0.5 eV": 46, "0.75 eV": 61, "1 eV": 33, "1.25 eV": 20, "1.5 eV": 18, "2 eV": 14, "3 eV": 13, "5 eV": 13}, "colour_CIELAB": {"L*": 70, "a*": 6, "b*": 2, "C*": 6}, "sunlight_absorbed_by_an_opaque_piece_percent": 47, "daylight_through_a_10_nm_film_percent": 36, "width_of_hyperbolic_range_eV": 0.0, "absorption_of_a_small_sphere_in_water_um2_per_um3": {"400 to 700 nm": 15, "700 to 1350 nm": 6.7}, "mean_interband_ε2_from_800_to_2500_nm": 36}, "ground_state": {"method": "r²SCAN", "program": "dft", "energy_above_hull_meV_per_atom": 97, "magnetic_order": "none"}, "notes_on_the_results": {"notes": ["The free electrons' plasma energy is 3.39 eV (3.6 across c and 2.9 along c). The plasmon is given for light polarised across c, where the crystal conducts best. That polarisation's ε₁ first rises through zero at 0.55 eV, but with an ε₂ of 62 that is too damped to count as a plasmon. The lowest zero that is sharp, or has little loss, is the plasmon at 16.71 eV.", "Up to 8 eV, the mean ε₂ of the transitions between bands has local peaks of 61 at 0.7 eV and 19 at 4.2 eV. For light polarised across c, the ε₂ of the transitions between bands is already over 1 at 0.3 eV, the lowest energy that is looked at, so no onset is given. A clear window, in which it stays under 1 just above the plasmon, is looked for only where the plasmon lies under 5 eV.", "Between 0.5 and 5 eV, a small sphere of it in water absorbs with its most prominent peak at 2.24 eV, where its cross-section for each volume is 17 μm² per μm³ and ε is 2.5 + 10i for the polarisation that absorbs most. By 5 eV that cross-section has risen further, to 39. The sphere's plasmon needs ε₁ near −3.5 and a small ε₂.", "From 0.73 eV to 1.91 eV, ε₁ is negative for one polarisation and positive for another, and that is the widest of several such stretches. But to count as hyperbolic it has to be larger in size than ε₂ in both, and no such range is 0.05 eV wide. Within that stretch it comes nearest at 1.22 eV, where ε is −12 + 19i across c and 6.6 + 23i along c."]}, "run_times": {"this_property": ["r²SCAN single point with independent-particle optics (9 atoms, 468 k-points, 124 bands, k·p interpolation between the k-points): 86 s on 4 vCPUs (AMD EPYC)."]}}